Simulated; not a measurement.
{"formula": "Ba9Pb3N2", "space_group": "P-3m1", "property": "Bader charges", "method": {"name": "r²SCAN, with Bader's analysis of the density", "program": "our DFT code", "known_error": "In our tests on over 100 crystals, our DFT code's and VASP's mean charges of an element differed by 0.01 e in the median, and by about 0.3 e at most, in perchlorates, where our DFT code's match a calculation with all the electrons."}, "notes": ["Sites are numbered by element in the order of the structure's list, and are given only where an element's atoms differ by 0.05 e or more.", "A Bader charge is not an oxidation state: in a salt it's usually smaller, and in an alloy it also counts how the atoms share the space.", "Our own script averages the atoms' charges, and gives any maximum of the density on a bond between two like atoms of a non-metal or metalloid to those atoms.", "Electrons between the atoms, as in an electride, count as an atom's unless the density has a maximum there.", "The values leave out spin–orbit coupling."], "structure": {"cell": {"a": 7.877, "c": 9.708}, "sites": [["Ba", "3e", 0.5, 0, 0], ["Ba", "6i", 0.1754, 0.8246, 0.3218], ["Pb", "1a", 0, 0, 0], ["Pb", "2d", "1/3", "2/3", 0.6652], ["N", "2d", "1/3", "2/3", 0.1824]], "relaxed_in": "r²SCAN", "starting_structure": "a calculated one from the Alexandria database"}, "values": {"mean_charges_e": {"Ba": 1.11, "Pb": -2.13, "N": -1.79}, "charges_of_unlike_sites_e": {"Ba1": 1.19, "Ba2": 1.07}, "mean_basin_volumes_Å3": {"Ba": 32.6, "Pb": 63.8, "N": 18.4}}, "ground_state": {"method": "r²SCAN", "program": "our DFT code", "energy_above_hull_meV_per_atom": 0, "magnetic_order": "none"}, "notes_on_the_results": {"notes": ["The remaining notes are on the crystal's structure and ground state.", "Spin–orbit coupling takes the ground state's density of states at the Fermi level from 0.22 to 0.27 per eV per atom."]}, "run_times": {"this_property": ["Our DFT code, r²SCAN single point with Bader charges (14 atoms, 240 k-points): 15 s on 16 vCPUs (Intel Xeon)."]}}